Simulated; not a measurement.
{"formula": "Ba2BS6", "space_group": "P2_1/c", "property": "electric field gradients and quadrupole couplings", "method": {"name": "r²SCAN+rVV10", "program": "dft", "known_error": "In our tests on 74 crystals, 83 quadrupole couplings of various elements lay typically 10% from the measured ones, and within 25% four times in five, though small ones can be far off."}, "notes": ["The gradients are for atoms at rest. Vzz is the tensor's principal value of largest size. A coupling is the size of eQVzz/h, for the isotope's tabulated quadrupole moment Q (Stone, IAEA, INDC(NDS)-0833, 2021). A site's number counts its element's sites in the structure's order.", "The remaining notes are on the crystal's structure and ground state.", "The gap in r²SCAN+rVV10 is typically 20 to 30% too narrow, by our tests."], "caution": "Some of these results are doubtful; see the notes after them.", "values": {"sites": {"Ba1": {"Vzz_1e21_V_per_m2": 5.42, "asymmetry": 0.64, "isotope": "137Ba", "quadrupole_coupling_size_MHz": 30.9, "highest_NQR_line_MHz": 16.5}, "Ba2": {"Vzz_1e21_V_per_m2": -7.1, "asymmetry": 0.59, "isotope": "137Ba", "quadrupole_coupling_size_MHz": 40.5, "highest_NQR_line_MHz": 21.4}, "Ba3": {"Vzz_1e21_V_per_m2": -5.29, "asymmetry": 0.31, "isotope": "137Ba", "quadrupole_coupling_size_MHz": 30.2, "highest_NQR_line_MHz": 15.3}, "Ba4": {"Vzz_1e21_V_per_m2": 5.51, "asymmetry": 0.75, "isotope": "137Ba", "quadrupole_coupling_size_MHz": 31.4, "highest_NQR_line_MHz": 17.1}, "B1": {"Vzz_1e21_V_per_m2": 2.37, "asymmetry": 0.3, "Vzz_axis": "at 90° to its shortest bond (to S)", "isotope": "11B", "quadrupole_coupling_size_MHz": 2.33, "highest_NQR_line_MHz": 1.18}, "B2": {"Vzz_1e21_V_per_m2": 2.37, "asymmetry": 0.25, "Vzz_axis": "at 88° to its shortest bond (to S)", "isotope": "11B", "quadrupole_coupling_size_MHz": 2.33, "highest_NQR_line_MHz": 1.18}, "S1": {"Vzz_1e21_V_per_m2": 26.3, "asymmetry": 0.17, "isotope": "33S", "quadrupole_coupling_size_MHz": 44.1, "highest_NQR_line_MHz": 22.2}, "S2": {"Vzz_1e21_V_per_m2": -25.7, "asymmetry": 0.57, "isotope": "33S", "quadrupole_coupling_size_MHz": 43.2, "highest_NQR_line_MHz": 22.7}, "S3": {"Vzz_1e21_V_per_m2": 8.22, "asymmetry": 0.72, "isotope": "33S", "quadrupole_coupling_size_MHz": 13.8, "highest_NQR_line_MHz": 7.47}, "S4": {"Vzz_1e21_V_per_m2": 8.06, "asymmetry": 0.98, "isotope": "33S", "quadrupole_coupling_size_MHz": 13.5, "highest_NQR_line_MHz": 7.77}, "S5": {"Vzz_1e21_V_per_m2": 27.1, "asymmetry": 0.13, "isotope": "33S", "quadrupole_coupling_size_MHz": 45.5, "highest_NQR_line_MHz": 22.8}, "S6": {"Vzz_1e21_V_per_m2": -8.22, "asymmetry": 0.96, "isotope": "33S", "quadrupole_coupling_size_MHz": 13.8, "highest_NQR_line_MHz": 7.88}, "S7": {"Vzz_1e21_V_per_m2": -24.8, "asymmetry": 0.6, "isotope": "33S", "quadrupole_coupling_size_MHz": 41.7, "highest_NQR_line_MHz": 22.1}, "S8": {"Vzz_1e21_V_per_m2": 27.3, "asymmetry": 0.03, "isotope": "33S", "quadrupole_coupling_size_MHz": 45.9, "highest_NQR_line_MHz": 22.9}, "S9": {"Vzz_1e21_V_per_m2": 8.11, "asymmetry": 0.85, "isotope": "33S", "quadrupole_coupling_size_MHz": 13.6, "highest_NQR_line_MHz": 7.59}, "S10": {"Vzz_1e21_V_per_m2": 21.3, "asymmetry": 0.43, "isotope": "33S", "quadrupole_coupling_size_MHz": 35.7, "highest_NQR_line_MHz": 18.4}, "S11": {"Vzz_1e21_V_per_m2": 20.8, "asymmetry": 0.5, "isotope": "33S", "quadrupole_coupling_size_MHz": 35.0, "highest_NQR_line_MHz": 18.2}, "S12": {"Vzz_1e21_V_per_m2": 27.0, "asymmetry": 0.07, "isotope": "33S", "quadrupole_coupling_size_MHz": 45.3, "highest_NQR_line_MHz": 22.7}}}, "structure": {"cell": {"a": 9.151, "b": 13.025, "c": 16.758, "beta": 115.18}, "sites": [["Ba", "4e", 0.0018, 0.2134, 0.2229], ["Ba", "4e", 0.1779, 0.0285, 0.6255], ["Ba", "4e", 0.3285, 0.5272, 0.6587], ["Ba", "4e", 0.4644, 0.2504, 0.5105], ["B", "4e", 0.2151, 0.0163, 0.4182], ["B", "4e", 0.4016, 0.2489, 0.7422], ["S", "4e", 0.0405, 0.5576, 0.7135], ["S", "4e", 0.0971, 0.0991, 0.9157], ["S", "4e", 0.1064, 0.1303, 0.4251], ["S", "4e", 0.1913, 0.6102, 0.9521], ["S", "4e", 0.2159, 0.64, 0.4791], ["S", "4e", 0.2564, 0.2172, 0.1326], ["S", "4e", 0.2929, 0.0023, 0.9592], ["S", "4e", 0.344, 0.62, 0.2975], ["S", "4e", 0.3499, 0.1621, 0.8101], ["S", "4e", 0.359, 0.0553, 0.3741], ["S", "4e", 0.3875, 0.7085, 0.2057], ["S", "4e", 0.4793, 0.5718, 0.8591]], "relaxed_in": "r²SCAN+rVV10", "starting_structure": "a measured one from the Crystallography Open Database"}, "ground_state": {"method": "r²SCAN+rVV10", "program": "dft", "energy_above_hull_meV_per_atom": 6, "magnetic_order": "none"}, "notes_on_the_results": {"notes": ["By Löwdin's projections, B1's p orbital along the axis of Vzz holds 0.64 electrons, and the two across it 0.84 each on average; B2's p orbital along the axis of Vzz holds 0.64 electrons, and the two across it 0.84 each on average. These counts move charge from anions to cations, so they compare only between sites with like neighbours, and to about 0.03 electron. In our tests such counts followed large changes of a gradient, but not always those of about 10%.", "Where the asymmetry is near 1, Vzz's sign and axis say little."]}, "run_times": {"this_property": ["r²SCAN+rVV10 single point with electric field gradients (72 atoms, 24 k-points): 68 s on 16 vCPUs (AMD EPYC).", "r²SCAN+rVV10 single point (72 atoms, 24 k-points): 89 s on 16 vCPUs (AMD EPYC).", "Together these used 42 vCPU-minutes."]}}